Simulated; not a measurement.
{"formula": "PrAgPb", "space_group": "P6_3mc", "property": "Seebeck coefficient against doping and temperature", "of": {"carriers": "electrons"}, "method": {"name": "Boltzmann equation at a constant relaxation time, on r²SCAN's bands with spin–orbit coupling", "program": "VASP 6.6.1 and BoltzTraP2 26.3.1", "known_error": "In our tests on six undoped semimetals at 300 K, it had the wrong sign in four, and missed the measured coefficients by 9 to 177 μV/K. In later tests with our DFT code on ScAs and WSi₂, whose bands overlap by over 1 eV, it had the right signs, and missed their small coefficients by up to 7 μV/K. Our only test on a doped crystal whose bands overlap by over 0.1 eV in r²SCAN was Cu₃SbSe₄, which is really a semiconductor, and there it missed measured coefficients by up to 340 μV/K."}, "notes": ["The bands are VASP's, with its own PAW files, since our DFT code can't give spin–orbit coupling with the PAW files that we made to hold 4f in the core. So their gap without the coupling can differ from the ground state's.", "BoltzTraP2 interpolated the bands from 661 k-points that symmetry leaves distinct, and misses further points near the edges by about 2 meV.", "Each mass is that of one parabolic band with as many electrons and the same conductivity or Seebeck coefficient. Those are of the electrons alone, and count the undoped crystal's own among them.", "The values without an axis are for grains of all orientations side by side.", "While one sign of carrier conducts, the coefficient depends on how the relaxation time changes with energy, and not on its length. The second set of values has scattering in proportion to the density of states, which in doped crystals missed measurements by more, nearly always falling short, and sometimes had the wrong sign. Among undoped semimetals it had the measured sign in CoSi, NbP, NbAs, TaAs and ScAs, but on r²SCAN's bands not in Fe₂VAl.", "Doping only moves the Fermi level in the static crystal's bands, which is crude at 10²¹ per cm³. Phonon drag and polarons are left out, and whether the crystal can be so doped or so heated isn't calculated.", "The remaining notes are on the crystal's structure and ground state.", "Pr is calculated as trivalent, with its 4f electrons held in the core, so their moment and levels are left out. Its PAW file is pslibrary's, regenerated with an added f projector that was set by agreement with VASP.", "The ground state's values with spin–orbit coupling are our DFT code's without it, plus the changes that VASP finds in r²SCAN, since our DFT code can't add it with our PAW files that hold 4f electrons in the core."], "caution": "Some of these results are doubtful; see the notes after them.", "values": {"net_doping_per_cm3": [1e+18, 1e+19, 1e+20, 1e+21], "seebeck_coefficient_microvolt_per_K": {"300 K": [-23, -24, -25, -27], "600 K": [-33, -33, -37, -46], "900 K": [-34, -34, -39, -56]}, "seebeck_coefficient_with_scattering_by_density_of_states_microvolt_per_K": {"300 K": [44, 44, 36, 9], "600 K": [58, 58, 60, 31], "900 K": [42, 42, 47, 46]}, "seebeck_coefficient_by_axis_microvolt_per_K": {"a": {"300 K": [-18, -18, -19, -17], "600 K": [-23, -24, -26, -30], "900 K": [-23, -23, -26, -36]}, "c": {"300 K": [-51, -52, -55, -53], "600 K": [-78, -79, -87, -88], "900 K": [-77, -78, -89, -107]}}, "conductivity_over_relaxation_time_1e18_per_ohm_m_s": {"300 K": [41, 41, 43, 65], "600 K": [42, 42, 44, 64], "900 K": [44, 44, 46, 62]}, "conductivity_over_relaxation_time_by_axis_1e18_per_ohm_m_s": {"a": {"300 K": [51, 52, 54, 71], "600 K": [52, 52, 54, 69], "900 K": [53, 53, 55, 67]}, "c": {"300 K": [19, 20, 22, 52], "600 K": [22, 22, 24, 52], "900 K": [26, 26, 28, 52]}}, "undoped_seebeck_coefficient_microvolt_per_K": {"300 K": -23, "600 K": -33, "900 K": -33}, "undoped_seebeck_coefficient_with_scattering_by_density_of_states_microvolt_per_K": {"300 K": 45, "600 K": 58, "900 K": 42}, "undoped_seebeck_coefficient_by_axis_microvolt_per_K": {"a": {"300 K": -18, "600 K": -23, "900 K": -23}, "c": {"300 K": -51, "600 K": -78, "900 K": -77}}, "undoped_conductivity_over_relaxation_time_1e18_per_ohm_m_s": {"300 K": 41, "600 K": 42, "900 K": 44}, "undoped_conductivity_over_relaxation_time_by_axis_1e18_per_ohm_m_s": {"a": {"300 K": 51, "600 K": 52, "900 K": 53}, "c": {"300 K": 19, "600 K": 22, "900 K": 26}}, "undoped_carriers_of_each_sign_per_cm3": {"300 K": 2.3e+20, "600 K": 2.7e+20, "900 K": 3.4e+20}, "fermi_level_above_the_conduction_band_bottom_eV": {"300 K": [0.08, 0.08, 0.1, 0.21], "600 K": [0.06, 0.06, 0.08, 0.2], "900 K": [0.03, 0.03, 0.05, 0.18]}, "conductivity_mass_in_electron_masses": {"300 K": [0.47, 0.48, 0.5, 0.7], "600 K": [0.57, 0.57, 0.59, 0.74], "900 K": [0.67, 0.68, 0.69, 0.81]}, "seebeck_mass_in_electron_masses": {"300 K": [1.4, 1.4, 1.4, 1.7], "600 K": [1.5, 1.5, 1.5, 1.6], "900 K": [1.6, 1.6, 1.6, 1.6]}, "highest_power_factor_over_relaxation_time_1e10_W_per_m_K2_s": {"300 K": 4.7, "600 K": 13, "900 K": 19}, "doping_at_that_power_factor_per_cm3": {"300 K": 1e+21, "600 K": 1e+21, "900 K": 1e+21}, "seebeck_coefficient_at_that_power_factor_microvolt_per_K": {"300 K": -27, "600 K": -46, "900 K": -56}, "overlap_of_these_bands_eV": 0.71}, "structure": {"cell": {"a": 4.874, "c": 7.8}, "sites": [["Pr", "2a", 0, 0, 0], ["Ag", "2b", "1/3", "2/3", 0.1923], ["Pb", "2b", "1/3", "2/3", 0.7813]], "relaxed_in": "r²SCAN", "starting_structure": "a calculated one from the Materials Project"}, "ground_state": {"method": "r²SCAN", "program": "our DFT code", "energy_above_hull_meV_per_atom": 0, "magnetic_order_without_4f_moments": "none"}, "notes_on_the_results": {"notes": ["The undoped crystal's own electrons and holes change the coefficient by 10 μV/K or more up to 10²¹ per cm³ at 300 K, up to 10²¹ at 600 K and up to 10²¹ at 900 K, and the second set's often at heavier doping and lower temperature too. Those values hang on the overlap, and on giving electrons and holes the same relaxation time. r²SCAN can close a real gap. In our DFT code and without spin–orbit coupling, HSE06 gives these bands no gap.", "The bands have an overlap of 0.71 eV, against an overlap of 0.68 eV without spin–orbit coupling. A narrow gap or an overlap can change much with the method, and these results with it. The 4f electrons of Pr are held in the core. That leaves out their moments, which would scatter the carriers, and their levels, which may lie in the gap and trap them.", "Within 0.3 eV of their bottom, the conduction bands have minima at a point near k = (0.45, 0.02, 0) (5 valleys, in one spin–orbit branch). Here k is in the reciprocal axes of the conventional cell. Valleys with a barrier of under 15 meV between them count as one. Where the coupling parts the spins, a valley that is named for a point may lie beside it.", "If the real crystal has a gap, even HSE06 may leave it too narrow or closed, since the structure was relaxed without one, which can move the bonds that set it.", "The undoped values hang on the overlap, and the coefficient above all on the assumption that electrons and holes have the same relaxation time. At 300, 600 and 900 K the two sets disagree even in its sign, so the bands alone don't settle it.", "The highest power factor is sought among the dopings of 10¹⁷ to 10²¹ per cm³ that give the coefficient the carriers' own sign, and leave the Fermi level within 0.5 eV of the overlap. At 300, 600 and 900 K it is still rising at one of those limits. At 300, 600 and 900 K its coefficient is under 100 μV/K in size, so the carriers' own conduction of heat would leave a poor thermoelectric.", "The remaining notes are on the crystal's structure and ground state.", "Learned potentials relaxed some other structures of this formula and put them higher, and DFT didn't calculate them, so one may still be lower."]}, "run_times": {"this_property": ["VASP, r²SCAN single point, 2 runs (6 atoms): 67 s (48 k-points, light settings) and 3.1 min (320 k-points) on 4 vCPUs (AMD EPYC).", "VASP, r²SCAN single point with band energies (6 atoms, 320 k-points, bands at 337 k-points): 8.4 min on 16 vCPUs (AMD EPYC).", "VASP, r²SCAN+SOC single point with band energies, 4 runs (6 atoms, 486 k-points): from 29 min (bands at 30 k-points) to 78 min (bands at 242 k-points) on 16 vCPUs, summing to 3.6 h.", "BoltzTraP2, band interpolation and Boltzmann transport (6 atoms, 22 bands, 661 irreducible k-points): 39 s on 4 vCPUs (AMD EPYC).", "BoltzTraP2, band interpolation and search for valleys (6 atoms, 22 bands, 661 irreducible k-points): 27 s on 4 vCPUs (AMD EPYC).", "Together these used 60 vCPU-hours."]}}